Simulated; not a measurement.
{"material": "amorphous Sn₄₂Ga₃₈Zn₂₀ oxide", "family": "amorphous oxide semiconductors", "design": {"base": "Sn", "second": "Ga", "second_percent": 38, "third": "Zn", "third_percent": 20, "fourth": null, "fourth_percent": 0}, "nominal_atomic_percent": {"Ga": 14.56, "O": 61.69, "Sn": 16.09, "Zn": 7.66}, "method": "One cell of this glass, which learned potentials quenched from the melt and DFT then relaxed. One cell's values scatter about the glass's. Springs kept the hot anions from pairing. So fast a quench leaves more disorder than a real glass has, and the composition may really crystallise or unmix. VASP then calculated the cells in r²SCAN+rVV10 at one k-point, without spin. A cell counts as relaxed if no force is over 0.15 eV/Å. A learned potential proposes how the ions follow a strain or a field, and directions in which it slides are pinned. That can leave one cell's modulus a fifth too high. The moduli are Voigt's averages, an upper bound. Neighbours are counted within 1.32 times the cation's usual distance to its three nearest anions, and their means are over the cations. The mean bond length averages each kind of bond's median. The formation energy is from the elements' crystals and molecules, whose runs had their own cutoff and k-meshes, with no correction. The electrons' responses are plain r²SCAN's. ε∞ is from our DFT code, by perturbation theory on a 3×3×3 mesh, with the cells as VASP had relaxed them. The ions' part of κ is VASP's, with Born charges from a finite field at one k-point. The spectrum is VASP's, of independent electrons on a 3×3×3 mesh, with the empty bands raised by HSE06's shift. Tauc's line is fitted where α is 30,000 to 200,000 per cm, and no gap is given where it ends well below the cells' lowest transitions. The index is at 633 nm, from our DFT code's ε∞, with that spectrum's dispersion.", "check_against_measurements": {"summary": "Against measurements on dense films and bulk glasses of oxides and oxynitrides, this method's mean error, and its root-mean-square error in a change, were: density 1% low and 5% (45 cases); Young's modulus 18% low and 21% (29 cases); index 1% high and 3% (34 cases); dielectric constant κ 3% low and 37% (76 cases); Tauc gap 13% low and 23% (31 cases, and 1 with no value). Over amorphous materials of all sorts, they were 1% high and 2% for 50 bond lengths, and 1% high and 13% for 53 coordination numbers. No formation energy or thermal conductivity was compared. Those cases had ε∞ from VASP's finite field at one k-point, so the index and κ with our DFT code's ε∞ haven't been compared with measurements.", "properties": {"density": {"bar": "met", "least_change_taken_as_resolved": "12%"}, "Young's modulus": {"bar": "missed, with an error in a change of 21% (23% among films), against a bar of 11% and 64% for predicting no change", "least_change_taken_as_resolved": "26%"}, "refractive index": {"bar": "missed, with an error in a change of 4.1% among films, against a bar of 3.5% and 19% for predicting no change", "least_change_taken_as_resolved": "7%"}, "dielectric constant κ": {"bar": "missed, with an error in a change of 37% (45% among films), against a bar of 15% and 90% for predicting no change", "least_change_taken_as_resolved": "57%"}, "mean bond length": {"bar": "missed, with an error in a change of 2.7% among films, against a bar of 2% and 22% for predicting no change", "least_change_taken_as_resolved": "4%"}, "mean coordination number": {"bar": "missed, with an error in a change of 13% (15% among films), against a bar of 10% and 69% for predicting no change", "least_change_taken_as_resolved": "17%"}}}, "atoms_in_the_cell": {"Ga": 16, "O": 64, "Sn": 16, "Zn": 8}, "density_g_per_cm3": 5.982, "youngs_modulus_gpa": 123.368, "mean_coordination": 5.1, "mean_bond_length_angstrom": 1.987, "formation_energy_ev_per_atom": -1.82, "static_dielectric_constant": 14.484, "refractive_index": 2.059, "bulk_modulus_gpa": 113.74, "shear_modulus_gpa": 46.758, "electronic_dielectric_constant": 4.058, "hse06_gap_between_levels_at_gamma_ev": 2.496, "failures": [], "structure_from_the_learned_potential": {"cubic_cell_side_angstrom": 10.852, "positions_angstrom": {"Ga": [[6.138, 5.122, 3.02], [7.82, 7.183, 0.619], [1.747, 0.863, 1.597], [7.654, 3.78, 0.779], [0.547, 7.269, 4.492], [7.48, 3.415, 5.64], [1.462, 3.212, 7.8], [2.013, 6.313, 6.962], [3.514, 5.317, 9.263], [2.493, 5.373, 1.324], [3.323, 1.455, 4.631], [0.594, 0.875, 6.032], [7.767, 10.467, 8.834], [3.149, 4.785, 4.202], [8.954, 7.826, 8.388], [9.367, 9.831, 5.696]], "O": [[2.208, 0.183, 5.477], [2.184, 10.842, 10.579], [10.478, 10.566, 7.097], [2.934, 4.128, 2.5], [6.254, 10.35, 2.572], [5.092, 0.851, 4.548], [3.172, 3.846, 8.206], [10.162, 6.445, 8.578], [2.126, 9.68, 8.193], [2.294, 7.021, 0.548], [0.804, 2.668, 6.088], [1.613, 7.836, 5.988], [6.735, 9.289, 7.918], [9.66, 6.76, 0.487], [3.773, 4.743, 0.115], [4.648, 5.91, 3.796], [8.334, 8.22, 2.153], [2.28, 2.376, 0.469], [3.616, 5.693, 6.125], [7.184, 5.513, 1.497], [4.06, 8.774, 4.772], [1.659, 1.34, 8.251], [2.131, 6.456, 8.831], [1.449, 5.495, 4.422], [6.705, 7.535, 4.407], [6.554, 6.28, 6.737], [9.209, 10.734, 2.311], [5.116, 6.135, 9.097], [4.362, 0.027, 7.09], [3.996, 9.24, 1.595], [7.399, 1.075, 7.786], [4.34, 8.019, 7.265], [5.004, 1.152, 1.281], [10.134, 0.722, 4.762], [9.896, 6.169, 4.839], [6.291, 8.258, 0.179], [7.149, 0.207, 10.474], [7.252, 4.874, 4.483], [4.461, 9.643, 9.807], [10.357, 8.898, 4.405], [7.58, 7.053, 9.356], [7.639, 10.178, 5.212], [7.665, 2.075, 4.382], [2.948, 0.815, 2.959], [10.279, 1.037, 10.213], [3.423, 3.183, 5.121], [9.297, 9.498, 9.177], [0.218, 3.597, 9.103], [9.441, 3.935, 0.671], [6.111, 3.31, 6.948], [5.542, 3.414, 2.474], [6.154, 3.315, 10.682], [4.616, 1.839, 9.452], [0.816, 4.942, 6.96], [9.016, 4.138, 6.391], [7.895, 3.951, 9.021], [10.028, 3.735, 3.493], [0.863, 4.941, 0.544], [7.905, 2.091, 1.787], [8.934, 8.069, 6.576], [0.681, 8.693, 10.212], [0.189, 1.854, 1.857], [0.346, 7.171, 2.619], [1.107, 9.86, 1.901]], "Sn": [[3.397, 0.378, 8.851], [5.022, 7.091, 5.513], [10.199, 8.948, 2.387], [8.086, 6.55, 5.471], [2.348, 8.992, 0.536], [4.275, 2.899, 0.692], [6.475, 2.482, 8.837], [3.024, 9.386, 6.408], [0.491, 6.645, 10.177], [5.606, 10.106, 0.65], [6.231, 1.541, 2.989], [0.255, 2.917, 0.102], [5.603, 8.071, 8.984], [0.371, 10.465, 9.055], [9.477, 1.783, 3.224], [10.768, 4.337, 5.243]], "Zn": [[6.829, 5.43, 8.492], [10.187, 5.414, 1.951], [4.322, 3.869, 6.67], [8.803, 0.592, 0.579], [9.608, 4.534, 8.266], [4.18, 10.057, 3.333], [6.189, 10.794, 6.328], [7.353, 9.168, 3.572]]}}, "structure_relaxed_by_dft": {"cubic_cell_side_angstrom": 10.819, "positions_angstrom": {"Ga": [[6.152, 5.118, 3.004], [7.804, 7.175, 0.584], [1.75, 0.856, 1.601], [7.64, 3.849, 0.555], [0.571, 7.23, 4.454], [7.456, 3.391, 5.688], [1.442, 3.217, 7.772], [2.048, 6.293, 6.973], [3.492, 5.294, 9.33], [2.442, 5.414, 1.428], [3.335, 1.41, 4.661], [0.583, 0.875, 6.048], [7.774, 10.459, 8.705], [3.173, 4.725, 4.247], [8.904, 7.78, 8.362], [9.346, 9.804, 5.635]], "O": [[2.157, 0.134, 5.415], [2.155, 0.011, 10.514], [10.39, 10.538, 7.096], [2.898, 4.052, 2.523], [6.299, 10.339, 2.479], [5.111, 0.796, 4.524], [3.137, 3.846, 8.24], [10.147, 6.424, 8.556], [2.08, 9.62, 8.148], [2.3, 7.031, 0.576], [0.812, 2.675, 6.03], [1.621, 7.789, 5.958], [6.713, 9.254, 7.855], [9.63, 6.723, 0.467], [3.762, 4.813, 0.235], [4.616, 5.894, 3.739], [8.354, 8.146, 2.155], [2.276, 2.373, 0.452], [3.625, 5.642, 6.095], [7.14, 5.516, 1.438], [4.041, 8.729, 4.717], [1.614, 1.318, 8.143], [2.137, 6.457, 8.84], [1.457, 5.446, 4.375], [6.69, 7.483, 4.348], [6.532, 6.312, 6.727], [9.205, 10.694, 2.251], [5.095, 6.09, 9.073], [4.31, 0.009, 7.004], [4.029, 9.231, 1.555], [7.375, 1.105, 7.657], [4.31, 7.971, 7.219], [4.976, 1.187, 1.268], [10.093, 0.715, 4.747], [9.859, 6.145, 4.763], [6.401, 8.382, 0.076], [7.081, 0.403, 10.289], [7.214, 4.845, 4.507], [4.403, 9.569, 9.744], [10.365, 8.866, 4.361], [7.537, 6.935, 9.292], [7.609, 10.109, 5.156], [7.638, 2.069, 4.405], [2.985, 0.869, 2.941], [10.244, 1.044, 10.176], [3.503, 3.134, 5.179], [9.238, 9.451, 9.188], [0.2, 3.58, 9.089], [9.438, 3.907, 0.756], [6.173, 3.447, 7.121], [5.481, 3.398, 2.592], [5.992, 3.313, 10.705], [4.58, 1.758, 9.347], [0.825, 4.943, 6.944], [8.97, 4.188, 6.442], [7.883, 3.861, 9.248], [9.97, 3.719, 3.516], [0.879, 4.936, 0.546], [7.873, 2.097, 1.767], [8.935, 8.034, 6.543], [0.658, 8.68, 10.211], [0.206, 1.858, 1.881], [0.386, 7.128, 2.575], [1.167, 9.82, 1.907]], "Sn": [[3.35, 0.357, 8.774], [5.009, 7.064, 5.461], [10.206, 8.919, 2.345], [8.067, 6.529, 5.457], [2.383, 8.987, 0.491], [4.184, 2.988, 0.931], [6.442, 2.338, 8.946], [2.995, 9.331, 6.359], [0.497, 6.633, 10.163], [5.576, 10.159, 0.574], [6.242, 1.534, 2.972], [0.27, 2.922, 0.127], [5.602, 8.014, 8.914], [0.344, 10.423, 9.034], [9.44, 1.779, 3.202], [10.728, 4.337, 5.242]], "Zn": [[6.757, 5.279, 8.416], [10.125, 5.397, 1.985], [4.346, 3.844, 6.753], [8.735, 0.635, 0.547], [9.533, 4.533, 8.329], [4.197, 10.027, 3.298], [6.153, 10.752, 6.247], [7.34, 9.125, 3.506]]}}, "run_times": ["r²SCAN response to a field in our DFT code, 4 runs (97 to 104 atoms): 25 to 30 s each on one H100."]}